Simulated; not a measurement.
{"material": "amorphous SiO₂/largely crystalline HfO₂ with an oxide layer of 75% Te and 25% Dy", "family": "dipole layers between amorphous silica and largely crystalline hafnia", "design": {"dopant": "Te", "codopant": "Dy", "share": 25}, "added_cations_1e14_per_cm2": {"Dy": 1.81, "Te": 5.44}, "method": "Learned potentials made this structure. NEP89 quenched the two films, and PET-MAD relaxed them, and then, with every mass set to 25 u, melted the middle of the stack at 5000 K, held it at 3200 K for 4.5 ps, cooled it to 1400 K in 9 ps and then to 100 K, and relaxed it. r²SCAN in our DFT code at 500 eV (PAW, Γ point, dipole correction) then relaxed it for up to 12 steps, towards 0.12 eV/Å. Atoms tagged 0 stayed where the potentials put them, and those tagged 2 moved as one body. The undoped stacks' and crystalline oxides' values were calculated beforehand in our DFT code, with the same PAW files. A threshold shift is the vacuum step of a blank, which is the same stack with a layer of HfO₂, less this stack's. The learned potential is poor for open 4f shells, so it melted Y in place of Dy, and only the DFT relaxation tells the two apart. There Dy is trivalent, with its 4f electrons held in the core, so their levels are left out of the gap.", "check_against_measurements": "This method missed its check: for six elements, differences between mean shifts were 0.32 V off, where 0.25 was allowed and predicting no change gives 0.44. That supports a large change's direction, and not its size. The other quantities are unchecked. Measured with Dy alone, in other stacks: about −0.25 V from a 1 nm cap, of which an unknown share reached the interface (Van Elshocht et al., Journal of Vacuum Science and Technology B 27, 209, 2009). No measured shift was compared for Te.", "limits": "There is no silicon channel, gate metal or fixed charge, and the layer was put at the interface by hand. The potentials have no explicit long-range electrostatics. PET-MAD's energies favour large dipoles more than r²SCAN's do, so it probably exaggerates differences between layers. The slab's free faces can set its gap. The melt's height is fixed by an assumed volume for each oxide, which the added thickness mostly repeats.", "note": "This is one small glass. Its step scatters from glass to glass by 0.6 to 1.2 V, depending on the layer, so only the mean of many is a prediction. A state's shares are as our DFT code divides it among the atoms, and another division would give other shares.", "caution": "Some of these results are doubtful; see the notes after them.", "zero_of_the_shifts": "The blank only adds HfO₂ to HfO₂, which should shift nothing, yet its vacuum step lies 0.26 ± 0.05 V from that of the stack with no layer, for an unknown cause. So the zero of these shifts is unsure by about that much, and those from the blank were mostly more negative than the measured ones.", "threshold_shift_of_all_cells_V": {"mean": -0.775, "standard_error": 0.076, "cells": 127, "mean_from_the_stack_with_no_layer": -0.503}, "r2SCAN": {"vacuum_step_hafnia_less_silica_eV": -1.009, "slab_gap_eV": 2.977, "highest_filled_state_shares": {"O": 0.68, "Si": 0.02, "Hf": 0.02, "Dy": 0.0, "Te": 0.28}, "lowest_empty_state_shares": {"O": 0.45, "Si": 0.0, "Hf": 0.09, "Dy": 0.01, "Te": 0.46}, "threshold_shift_V": -0.831, "largest_force_left_eV_per_angstrom": 0.075, "dopants": {"Dy": {"effective_coordination_number": 6.63, "oxygen_bond_angstrom": 2.322, "share_of_its_oxygens_on_Si": 0.13, "share_of_its_oxygens_on_Hf": 0.8}, "Te": {"effective_coordination_number": 3.89, "oxygen_bond_angstrom": 1.973, "share_of_its_oxygens_on_Si": 0.26, "share_of_its_oxygens_on_Hf": 0.65}}, "Si_O_Si_bridges": 44, "oxygens_on_one_Si": 8, "O_O_bonds": 0}, "structure_from_the_learned_potentials": {"cell_angstrom": [10.5, 10.5, 30.0], "elements": "O Si O Si O O Si Si O Si O Si O O O O Si O O O O Si Si O O O Si O O O O O Si O O O O Si O O O O Si O O Si Si Si O O O Si O O Si O O O O O O Si Si O O O O O Si Si Si Si O Hf O O Hf O O O Hf Hf O O O Hf O Hf O Hf O O Hf O O O O Hf O O O O O Hf Hf O O Hf Hf O O Hf Hf O Hf O O Hf O O O O O O O O Hf O Hf O Hf O O O O O O Hf O O O Hf Hf Hf Dy O O Te O O Te Te Te O O O O O Dy O O O O O Te O Te", "tags": "00111000011111000101011110011001010101110110101111110011011000000000001111222222211212111121222212111111212122222222212111122221112212121111211111111111111111111111111", "positions_angstrom": [[10.264, 2.8, 5.503], [2.263, 7.018, 7.047], [0.715, 6.757, 17.603], [8.141, 1.862, 11.196], [3.87, 7.423, 11.002], [3.798, 2.827, 8.292], [10.419, 5.594, 7.543], [8.931, 3.667, 6.011], [3.517, 6.931, 6.044], [4.951, 8.359, 11.781], [5.232, 1.624, 10.015], [3.848, 2.34, 9.79], [3.953, 1.957, 17.348], [5.203, 9.66, 10.865], [2.628, 7.058, 8.628], [5.298, 7.05, 7.868], [6.586, 6.3, 8.46], [6.325, 9.552, 14.635], [7.691, 7.498, 8.525], [8.751, 6.768, 10.75], [1.378, 5.684, 6.864], [1.53, 1.495, 11.219], [4.782, 9.057, 14.815], [9.059, 2.477, 9.969], [0.479, 0.301, 10.995], [4.754, 1.205, 6.351], [3.985, 2.627, 6.688], [7.452, 0.522, 10.49], [2.222, 1.353, 12.691], [5.816, 10.239, 8.321], [1.142, 0.468, 6.133], [4.354, 8.691, 13.274], [9.658, 3.0, 8.573], [4.726, 2.29, 13.209], [2.437, 2.69, 6.139], [2.558, 3.943, 13.02], [10.167, 6.987, 8.319], [7.27, 6.355, 11.296], [3.64, 3.67, 10.71], [6.884, 2.91, 11.452], [7.506, 3.908, 5.225], [1.418, 8.309, 10.603], [5.974, 0.207, 9.898], [3.308, 9.922, 7.443], [9.426, 10.208, 19.194], [5.055, 7.336, 6.281], [0.521, 9.526, 9.988], [9.057, 7.56, 9.367], [6.443, 5.77, 9.99], [8.869, 1.695, 12.607], [9.498, 9.036, 9.805], [2.253, 4.197, 11.409], [1.452, 8.335, 6.539], [1.031, 9.946, 8.539], [2.473, 7.12, 10.251], [2.678, 1.273, 10.102], [5.306, 8.948, 6.057], [1.938, 5.694, 10.903], [6.37, 7.577, 11.896], [5.923, 6.235, 5.415], [10.247, 4.506, 8.725], [1.723, 9.815, 7.118], [6.281, 4.722, 5.986], [6.855, 5.044, 7.476], [4.933, 3.802, 6.058], [8.547, 2.899, 7.394], [9.44, 5.187, 6.321], [0.447, 2.175, 7.988], [0.943, 2.064, 6.418], [4.836, 10.209, 7.015], [3.171, 2.452, 13.435], [3.32, 1.111, 16.19], [0.654, 10.424, 21.197], [2.441, 0.947, 20.715], [0.648, 6.378, 24.711], [0.643, 8.819, 24.773], [9.397, 2.431, 24.35], [2.394, 6.427, 22.753], [4.143, 6.376, 24.71], [2.395, 1.179, 22.769], [2.394, 7.673, 24.342], [2.495, 6.615, 16.548], [5.993, 5.149, 18.924], [9.394, 9.152, 22.96], [6.904, 3.45, 14.392], [5.896, 2.431, 24.35], [7.342, 9.924, 17.293], [5.669, 1.242, 20.65], [1.097, 3.08, 11.074], [2.414, 6.402, 20.494], [5.891, 6.431, 22.752], [4.207, 5.375, 21.068], [0.647, 5.014, 23.235], [2.394, 3.897, 22.953], [7.645, 8.819, 24.775], [0.645, 3.576, 24.769], [2.033, 8.332, 15.643], [9.394, 7.675, 24.343], [4.156, 10.486, 21.256], [7.691, 7.851, 20.742], [7.65, 0.291, 20.993], [2.76, 7.435, 18.564], [2.315, 4.816, 19.233], [9.318, 6.558, 20.609], [4.145, 10.266, 23.251], [7.548, 5.277, 17.018], [9.397, 6.427, 22.756], [7.698, 3.652, 18.407], [7.646, 10.267, 23.253], [5.896, 3.902, 22.956], [7.646, 1.134, 24.728], [2.395, 2.429, 24.351], [0.645, 10.266, 23.251], [9.398, 3.897, 22.951], [7.648, 5.013, 23.232], [0.648, 1.132, 24.727], [4.143, 8.818, 24.771], [9.575, 1.095, 20.624], [4.146, 1.132, 24.726], [10.473, 1.385, 15.236], [4.199, 5.464, 17.003], [0.622, 7.565, 20.402], [0.514, 5.159, 21.071], [5.896, 9.156, 22.963], [7.648, 3.576, 24.765], [5.895, 1.183, 22.769], [5.894, 7.674, 24.342], [4.212, 7.868, 20.496], [7.599, 9.285, 19.267], [6.264, 2.562, 19.252], [4.144, 5.013, 23.234], [2.394, 9.152, 22.96], [8.961, 7.645, 18.515], [9.396, 1.178, 22.77], [7.663, 5.297, 21.091], [7.643, 6.379, 24.706], [1.667, 5.166, 15.531], [0.482, 3.901, 19.348], [8.086, 2.635, 16.789], [4.068, 10.441, 15.348], [4.144, 3.574, 24.767], [5.922, 6.461, 17.1], [0.891, 3.344, 15.58], [5.972, 6.427, 20.563], [4.239, 3.732, 18.686], [0.661, 3.325, 17.47], [0.934, 2.247, 20.307], [6.039, 3.914, 12.793], [7.475, 5.28, 12.459], [1.914, 0.35, 16.646], [8.485, 2.212, 14.841], [4.139, 8.924, 18.868], [0.907, 9.938, 15.247], [5.756, 10.177, 19.401], [4.704, 7.794, 15.863], [9.619, 3.745, 14.756], [2.752, 2.259, 15.042], [9.077, 2.806, 19.655], [0.643, 8.838, 18.617], [10.169, 9.252, 16.513], [3.89, 2.32, 20.344], [9.354, 5.203, 18.821], [2.517, 10.005, 19.272], [6.092, 7.675, 18.692], [9.336, 6.35, 17.083], [7.627, 7.532, 16.039], [7.941, 9.377, 15.635]]}, "structure_after_r2SCAN": {"cell_angstrom": [10.5, 10.5, 30.0], "elements": "O Si O Si O O Si Si O Si O Si O O O O Si O O O O Si Si O O O Si O O O O O Si O O O O Si O O O O Si O O Si Si Si O O O Si O O Si O O O O O O Si Si O O O O O Si Si Si Si O Hf O O Hf O O O Hf Hf O O O Hf O Hf O Hf O O Hf O O O O Hf O O O O O Hf Hf O O Hf Hf O O Hf Hf O Hf O O Hf O O O O O O O O Hf O Hf O Hf O O O O O O Hf O O O Hf Hf Hf Dy O O Te O O Te Te Te O O O O O Dy O O O O O Te O Te", "tags": "00111000011111000101011110011001010101110110101111110011011000000000001111222222211212111121222212111111212122222222212111122221112212121111211111111111111111111111111", "positions_angstrom": [[10.264, 2.8, 5.503], [2.263, 7.018, 7.047], [1.083, 6.871, 17.13], [8.172, 1.842, 11.155], [3.886, 7.403, 10.952], [3.798, 2.827, 8.292], [10.419, 5.594, 7.543], [8.931, 3.667, 6.011], [3.517, 6.931, 6.044], [4.952, 8.379, 11.691], [5.297, 1.665, 10.0], [3.893, 2.332, 9.776], [4.02, 1.959, 17.292], [5.186, 9.677, 10.785], [2.628, 7.058, 8.628], [5.298, 7.05, 7.868], [6.586, 6.3, 8.46], [6.42, 9.656, 14.251], [7.691, 7.498, 8.525], [8.76, 6.77, 10.747], [1.378, 5.684, 6.864], [1.59, 1.446, 11.17], [4.904, 9.185, 14.604], [9.108, 2.433, 9.948], [0.53, 0.262, 10.994], [4.754, 1.205, 6.351], [3.985, 2.627, 6.688], [7.472, 0.507, 10.466], [2.348, 1.269, 12.608], [5.816, 10.239, 8.321], [1.142, 0.468, 6.133], [4.316, 8.786, 13.133], [9.658, 3.0, 8.573], [4.864, 2.19, 12.992], [2.437, 2.69, 6.139], [2.597, 3.827, 12.968], [10.167, 6.987, 8.319], [7.275, 6.368, 11.288], [3.666, 3.664, 10.682], [7.004, 2.977, 11.392], [7.506, 3.908, 5.225], [1.403, 8.269, 10.6], [5.994, 0.227, 9.874], [3.308, 9.922, 7.443], [9.832, 10.348, 18.633], [5.055, 7.336, 6.281], [0.528, 9.498, 9.979], [9.057, 7.561, 9.363], [6.456, 5.763, 9.987], [8.941, 1.61, 12.525], [9.499, 9.035, 9.8], [2.273, 4.16, 11.362], [1.452, 8.335, 6.539], [1.031, 9.946, 8.539], [2.474, 7.097, 10.244], [2.734, 1.242, 10.05], [5.306, 8.948, 6.057], [1.952, 5.666, 10.903], [6.376, 7.614, 11.837], [5.923, 6.235, 5.415], [10.247, 4.506, 8.725], [1.723, 9.815, 7.118], [6.281, 4.722, 5.986], [6.855, 5.044, 7.476], [4.933, 3.802, 6.058], [8.547, 2.899, 7.394], [9.44, 5.187, 6.321], [0.447, 2.175, 7.988], [0.943, 2.064, 6.418], [4.836, 10.209, 7.015], [3.339, 2.353, 13.305], [3.424, 1.159, 16.085], [1.074, 10.59, 20.677], [2.87, 1.085, 20.167], [1.061, 6.509, 24.171], [1.056, 8.951, 24.232], [9.81, 2.563, 23.81], [2.806, 6.558, 22.212], [4.556, 6.508, 24.169], [2.808, 1.311, 22.228], [2.807, 7.804, 23.801], [2.894, 6.731, 16.099], [6.371, 5.289, 18.44], [9.807, 9.283, 22.419], [7.045, 3.32, 14.314], [6.31, 2.563, 23.81], [7.705, 9.988, 16.713], [6.088, 1.352, 20.145], [1.134, 3.025, 11.043], [2.788, 6.54, 19.974], [6.304, 6.562, 22.211], [4.606, 5.488, 20.512], [1.06, 5.146, 22.694], [2.808, 4.029, 22.413], [8.058, 8.951, 24.234], [1.058, 3.708, 24.228], [2.324, 8.502, 15.314], [9.807, 7.807, 23.802], [4.574, 10.58, 20.707], [8.095, 8.002, 20.208], [8.072, 0.413, 20.458], [3.174, 7.534, 18.084], [2.69, 4.963, 18.716], [9.723, 6.729, 20.088], [4.558, 10.398, 22.71], [7.963, 5.368, 16.575], [9.81, 6.559, 22.215], [8.089, 3.855, 18.073], [8.059, 10.399, 22.712], [6.309, 4.034, 22.415], [8.059, 1.266, 24.187], [2.808, 2.561, 23.81], [1.058, 10.398, 22.711], [9.812, 4.029, 22.411], [8.061, 5.145, 22.692], [1.061, 1.264, 24.187], [4.556, 8.949, 24.23], [9.995, 1.218, 20.073], [4.559, 1.263, 24.186], [10.765, 1.498, 14.821], [4.568, 5.482, 16.505], [1.006, 7.725, 19.857], [0.928, 5.298, 20.542], [6.309, 9.287, 22.423], [8.061, 3.708, 24.225], [6.308, 1.315, 22.228], [6.307, 7.805, 23.801], [4.632, 7.996, 20.005], [8.004, 9.423, 18.691], [6.631, 2.725, 18.803], [4.558, 5.145, 22.693], [2.807, 9.284, 22.419], [9.33, 7.788, 17.971], [9.809, 1.31, 22.229], [8.069, 5.428, 20.535], [8.056, 6.511, 24.165], [1.943, 5.414, 15.0], [0.875, 4.035, 18.816], [8.556, 2.725, 16.57], [4.267, 10.551, 15.247], [4.557, 3.706, 24.226], [6.294, 6.504, 16.631], [1.15, 3.612, 15.008], [6.37, 6.588, 20.048], [4.611, 3.879, 18.362], [0.945, 3.617, 16.896], [1.375, 2.28, 19.522], [6.152, 3.882, 12.796], [7.483, 5.333, 12.483], [2.003, 0.36, 16.391], [8.784, 2.192, 14.669], [4.543, 9.042, 18.384], [1.157, 10.036, 14.82], [6.173, 10.311, 18.861], [4.906, 7.871, 15.582], [9.783, 3.792, 14.345], [2.966, 2.302, 14.915], [9.488, 3.025, 19.311], [1.041, 8.991, 18.023], [10.355, 9.284, 15.938], [4.328, 2.49, 20.04], [9.761, 5.377, 18.323], [2.913, 10.048, 18.816], [6.477, 7.783, 18.178], [9.734, 6.479, 16.591], [7.824, 7.584, 15.473], [8.139, 9.396, 15.023]]}, "notes_on_the_results": {"known_limit": "Where our DFT code holds a lanthanide's 4f shell in the core, it uses pslibrary's PAW files with an added f projector. That projector was set by agreement with VASP, so a repeat in VASP isn't wholly independent. "}, "run_times": ["melt and quench of 2 cells with the learned potential PET-MAD, 64 runs (167 atoms): 2,079 to 9,464 s each on 4 vCPUs (AMD EPYC, Intel Xeon).", "r²SCAN relaxation in our DFT code, 127 runs (167 atoms): 166 to 764 s each on 16 vCPUs (AMD EPYC, Intel Xeon).", "HSE06 single point in our DFT code, 4 runs (167 atoms): 463 to 773 s each on 16 vCPUs (AMD EPYC)."]}